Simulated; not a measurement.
{"formula": "Nd6Mg23C", "space_group": "Fm-3m", "property": "plasma frequency and Fermi velocity", "method": {"name": "r²SCAN", "program": "Our DFT code and BoltzTraP2 26.3.1", "known_error": "In our tests on 28 metals, its plasma frequencies missed the measured ones by 13% in the median and were mostly too high, most of all in the magnets Fe and FeSn, at 1.7 and 2.6 times the measured."}, "notes": ["BoltzTraP2 interpolated the bands from 35 irreducible k-points. The sums over the Fermi surface are at 300 K, without spin–orbit coupling. The plasma frequency is Drude's, unscreened. All electrons are taken to have one mean free path λ, which isn't calculated. Correlations that make electrons heavier are left out.", "The remaining notes are on the crystal's structure and ground state.", "Nd is calculated as trivalent, with its 4f electrons held in the core, so their moment and levels are left out. Its PAW file is pslibrary's, regenerated with an added f projector that was set by agreement with VASP."], "structure": {"cell": {"a": 14.382}, "sites": [["Nd", "24e", 0.3168, 0, 0], ["Mg", "4a", 0, 0, 0], ["Mg", "24d", 0, 0.25, 0.25], ["Mg", "32f", 0.1206, 0.1206, 0.1206], ["Mg", "32f", 0.3284, 0.3284, 0.3284], ["C", "4b", 0.5, 0.5, 0.5]], "relaxed_in": "r²SCAN", "starting_structure": "a measured one from the Crystallography Open Database"}, "values": {"plasma_frequency_eV": 1.76, "rms_fermi_velocity_1e5_m_per_s": 2.16, "resistivity_times_mean_free_path_1e-16_ohm_m2": 39.8}, "ground_state": {"method": "r²SCAN", "program": "our DFT code", "energy_above_hull_meV_per_atom": 0, "magnetic_order_without_4f_moments": "none"}, "notes_on_the_results": {"notes": ["On their own k-mesh, these sums have 0.63 states per eV and atom at the Fermi level."]}, "run_times": {"this_property": ["Our DFT code, r²SCAN single point with band energies, 5 runs (30 atoms, 4×4×4 k-mesh): from 10 s (bands at 10 k-points) to 80 s (bands at 320 k-points) on 16 vCPUs (AMD EPYC), summing to 3.4 min.", "BoltzTraP2, band interpolation and Boltzmann transport, 3 runs (30 atoms, 12 bands): from 3 s (10 irreducible k-points) to 3 s (35 irreducible k-points) on 4 vCPUs (AMD EPYC), summing to 9 s.", "Together these used 55 vCPU-minutes."]}}